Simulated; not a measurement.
{"formula": "Y3CoAl3", "space_group": "C2/m", "property": "Bader charges", "method": {"name": "r²SCAN, with Bader's analysis of the density", "program": "our DFT code", "known_error": "In our tests on over 100 crystals, our DFT code's and VASP's mean charges of an element differed by 0.01 e in the median, and by about 0.3 e at most, in perchlorates, where our DFT code's match a calculation with all the electrons."}, "notes": ["Sites are numbered by element in the order of the structure's list, and are given only where an element's atoms differ by 0.05 e or more.", "A Bader charge is not an oxidation state: in a salt it's usually smaller, and in an alloy it also counts how the atoms share the space.", "Our own script averages the atoms' charges, and gives any maximum of the density on a bond between two like atoms of a non-metal or metalloid to those atoms.", "Electrons between the atoms, as in an electride, count as an atom's unless the density has a maximum there.", "The remaining notes are on the crystal's structure and ground state.", "r²SCAN puts the magnetic metals Cr, Fe and Co too low in energy beside many of their compounds, so one that has been made can seem unstable, most of all where that element is among its competing phases.", "A non-collinear magnetic order, of which none was calculated, may be lower.", "r²SCAN can give a metal moments that are too large, or that the real one lacks, and can choose the wrong order."], "structure": {"cell": {"a": 11.429, "b": 3.717, "c": 15.281, "beta": 106.77}, "sites": [["Y", "4i", 0.0174, 0, 0.3877], ["Y", "4i", 0.1251, 0, 0.9225], ["Y", "4i", 0.2417, 0, 0.241], ["Co", "4i", 0.2921, 0, 0.6261], ["Al", "4i", 0.3172, 0, 0.4636], ["Al", "4i", 0.4029, 0, 0.923], ["Al", "4i", 0.4774, 0, 0.7702]], "relaxed_in": "r²SCAN", "starting_structure": "a calculated one from the Alexandria database"}, "values": {"mean_charges_e": {"Y": 1.45, "Co": -2.35, "Al": -0.67}, "charges_of_unlike_sites_e": {"Y1": 1.49, "Y2": 1.38, "Y3": 1.47, "Al1": 0.36, "Al2": -1.34, "Al3": -1.02}, "mean_basin_volumes_Å3": {"Y": 18.1, "Co": 26.3, "Al": 24.9}}, "ground_state": {"method": "r²SCAN", "program": "our DFT code", "energy_above_hull_meV_per_atom": 37, "magnetic_order": "antiferromagnetic"}, "run_times": {"this_property": ["Our DFT code, r²SCAN single point with Bader charges (28 atoms, 196 k-points, spin-polarised): 2.7 min on 16 vCPUs (AMD EPYC)."]}}